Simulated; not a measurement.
{"formula": "PbF2", "space_group": "Fm-3m", "property": "sound speeds, the Debye temperature, and rough estimates of the thermal conductivity", "method": {"name": "Christoffel's equation for sound, starting from the crystal as relaxed in RPBE", "program": "dft", "run_in": "RPBE", "by_quantity": ["Debye temperature, longitudinal speed of sound, transverse speed of sound: RPBE, from the elastic constants"], "in_general": "The elastic constants, from strained cells in the ground state's own method, give the speeds and the Debye temperature. Cahill's model gives the conductivity of a glass, and Slack's formula a rough one for the crystal, with no scattering calculated and the anharmonicity guessed from Poisson's ratio. In our test on 51 measured crystals, with r²SCAN's elastic constants, Slack's was typically off by a factor of 2.6, either way. The ground state's own program gives the stresses. Our own scripts fit the elastic constants to them, and apply the published formulas."}, "values": {"longitudinal_sound_speed_of_a_polycrystal_in_km/s": 3.42, "shear_sound_speed_of_a_polycrystal_in_km/s": 1.69, "Debye_mean_of_the_sound_speeds_in_km/s": 1.89, "highest_sound_speed_in_any_direction_in_km/s": 3.59, "lowest_sound_speed_in_any_direction_in_km/s": 1.55, "acoustic_impedance_of_a_polycrystal_in_MRayl": 24.6, "Debye_temperature_from_the_elastic_constants_in_K": 212, "least_lattice_thermal_conductivity_at_300_K_by_Cahill's_model_in_W/(m_K)": 0.51, "lattice_thermal_conductivity_at_300_K_by_Slack's_formula_in_W/(m_K)": 2.4}, "structure": {"cell": {"a": 6.099}, "sites": [["Pb", "4a", 0, 0, 0], ["F", "8c", 0.25, 0.25, 0.25]], "relaxed_in": "RPBE", "starting_structure": "a measured one from the Crystallography Open Database"}, "notes_on_the_results": {"notes": ["Sound, from the elastic constants by the DFT code's RPBE: in a polycrystal 3.42 km/s lengthwise and 1.69 in shear, from a bulk modulus of 56.7 GPa, a shear modulus of 20.6 GPa and a density of 7.18 g/cm³. Its acoustic impedance is 24.6 MRayl.", "The three waves' speeds in km/s are 3.59, 1.55 and 1.55 along a. Over all directions they range from 1.55 to 3.59.", "Debye temperature: 212 K, from a mean speed of 1.89 km/s, which is over the single crystal's directions and weights the slowest waves most.", "Cahill's model gives 0.51 W/(m K) at 300 K for the conductivity that its lattice would have as a glass, which is roughly the least that it could have.", "Slack's formula gives 2.4 W/(m K) at 300 K, for 3 atoms in the primitive cell and a Grüneisen parameter of 2.04, which is only guessed from Poisson's ratio, 0.34. No scattering of phonons was calculated."]}, "run_times": {"this_calculation": ["RPBE relaxation in a fixed cell for the elastic constants, 2 runs (3 atoms, 7×7×7 k-mesh, 3 steps): 3 to 5 s each on 4 vCPUs (Intel Xeon)."]}}